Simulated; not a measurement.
{"formula": "TlNbO4", "space_group": "P2/c", "property": "elastic stiffness", "method": {"name": "r²SCAN, from the stresses under strains of about 1% with the atoms relaxed, at 0 K", "program": "dft", "known_error": "In our tests of r²SCAN on semiconductors and insulators without moments, the bulk modulus was typically 6% from the measured one (167 crystals), and the shear modulus 4%, mostly too high (57)."}, "notes": ["The constants are the independent ones, in Voigt's notation, with x along a and y in the plane of a and b.", "The first three moduli are a polycrystal's, as Hill's means of Reuss's and Voigt's bounds, and they give the sound speeds and the Debye temperature. The hydrostatic bulk modulus is a single crystal's, in the limit of zero pressure. The minimum conductivity is Cahill's estimate of what vibrations alone would carry in the same solid fully disordered, at high temperature, and isn't the crystal's.", "An elastically stable crystal can still have unstable vibrations.", "The values leave out spin–orbit coupling.", "The remaining notes are on the crystal's structure and ground state.", "The gap in r²SCAN is typically 20 to 30% too narrow, by our tests."], "structure": {"cell": {"a": 4.999, "b": 5.9, "c": 5.222, "beta": 91.75}, "sites": [["Tl", "2e", 0, 0.1944, 0.25], ["Nb", "2f", 0.5, 0.6789, 0.25], ["O", "4g", 0.2468, 0.1205, 0.6049], ["O", "4g", 0.2915, 0.4041, 0.0533]], "relaxed_in": "r²SCAN", "starting_structure": "a calculated one, made by putting other elements into a structure from the Materials Project or the Crystallography Open Database and relaxing it with the learned potential PET-OMat"}, "values": {"bulk_modulus_GPa": 150, "shear_modulus_GPa": 48.7, "young_modulus_GPa": 132, "poisson_ratio": 0.35, "elastically_stable": true, "elastic_constants_GPa": {"C11": 232, "C12": 122, "C13": 137, "C22": 181, "C23": 101, "C33": 242, "C44": 53.3, "C55": 63.2, "C66": 36.1, "C15": 1.3, "C25": -1.7, "C35": 5.4, "C46": -6.6}, "density_g_per_cm3": 7.8, "hydrostatic_bulk_modulus_GPa": 147, "bulk_modulus_bounds_GPa": [147, 153], "shear_modulus_bounds_GPa": [47.1, 50.2], "universal_anisotropy_index": 0.36, "bulk_over_shear_modulus": 3.08, "young_moduli_along_x_y_z_GPa": [124, 111, 154], "linear_compressibilities_along_x_y_z_per_TPa": [1.3, 3.59, 1.9], "longitudinal_sound_speed_km_per_s": 5.25, "transverse_sound_speed_km_per_s": 2.5, "mean_sound_speed_km_per_s": 2.81, "debye_temperature_K": 357, "minimum_lattice_thermal_conductivity_W_per_m_K": 1.0}, "ground_state": {"method": "r²SCAN", "program": "dft", "energy_above_hull_meV_per_atom": 0, "magnetic_order": "none"}, "run_times": {"this_property": ["r²SCAN relaxation in a fixed cell for the elastic constants, 9 runs (12 atoms, 120 k-points): from 10 s (1 step) to 89 s (6 steps) on 4 vCPUs, summing to 5.5 min."]}}